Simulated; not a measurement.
{"formula": "Cs3Cu2Cl7", "space_group": "Ccce", "property": "Bader charges", "method": {"name": "r²SCAN+U+rVV10 (U = 3 eV on Cu), with Bader's analysis of the density", "program": "our DFT code", "known_error": "In our tests on over 100 crystals, our DFT code's and VASP's mean charges of an element differed by 0.01 e in the median, and by about 0.3 e at most, in perchlorates, where our DFT code's match a calculation with all the electrons."}, "notes": ["Sites are numbered by element in the order of the structure's list, and are given only where an element's atoms differ by 0.05 e or more.", "A Bader charge is not an oxidation state: in a salt it's usually smaller, and in an alloy it also counts how the atoms share the space.", "Our own script averages the atoms' charges, and gives any maximum of the density on a bond between two like atoms of a non-metal or metalloid to those atoms.", "The remaining notes are on the crystal's structure and ground state.", "In our tests on five chlorides and bromides, the gap in r²SCAN with a U was up to 1.5 eV too narrow.", "r²SCAN+U+rVV10 can choose the wrong magnetic order, or give one to a crystal that really has none."], "structure": {"origin_choice": 2, "cell": {"a": 7.287, "b": 25.693, "c": 7.287}, "sites": [["Cs", "4a", 0, 0.25, 0.25], ["Cs", "8f", 0, 0.0693, 0.25], ["Cu", "8f", 0, 0.6562, 0.25], ["Cl", "4b", 0, 0.25, 0.75], ["Cl", "8f", 0, 0.5652, 0.25], ["Cl", "16i", 0.2176, 0.1581, 0.5324]], "relaxed_in": "r²SCAN+U+rVV10 (U = 3 eV on Cu)", "starting_structure": "a guess, made by putting other elements into another crystal's structure, and relaxing or resizing it with learned potentials"}, "values": {"mean_charges_e": {"Cs": 0.87, "Cu": 0.99, "Cl": -0.65}, "charges_of_unlike_sites_e": {"Cl1": -0.6, "Cl2": -0.69, "Cl3": -0.65}, "mean_basin_volumes_Å3": {"Cs": 36.0, "Cu": 11.3, "Cl": 29.0}}, "ground_state": {"method": "r²SCAN+U+rVV10", "program": "our DFT code", "energy_above_hull_meV_per_atom": 3, "magnetic_order": "antiferromagnetic"}, "notes_on_the_results": {"notes": ["The basins leave out 2% of the cell, where the density is under 0.001 electrons per bohr³."]}, "run_times": {"this_property": ["Our DFT code, r²SCAN+U+rVV10 single point with Bader charges (24 atoms, 75 k-points, spin-polarised): 2.1 min on 16 vCPUs (Intel Xeon)."]}}